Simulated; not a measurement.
{"property": "how strain changes a hop's barrier", "host": "zinc-blende InP", "formula": "InP", "defect": "an interstitial Ga", "symbol": "Ga_i", "method": "Plane-wave PAW DFT in our DFT code, in a supercell of 256 sites with one k-point away from Γ, Gaussian smearing of 0.01 eV and no symmetry, at 0 K and without vibrations, dispersion or spin–orbit coupling. The starts are the lowest form and the highest saddle of the lowest path for long-range travel that a search with elastic bands had found in r²SCAN, without strain and with an older build. r²SCAN relaxed the atoms to 0.005 eV/Å without strain, and to 0.01 at each strain of the series. The saddle, to twice those forces, came from a minimum-mode search that tested its curvature and order once but not its ends, and was mostly followed by relaxations across that mode and our own Newton steps along it. HSE06 and PBEsol each moved the atoms again, without strain. Each method has its own lattice and elastic constants, and its cutoff's middle is 450 eV in r²SCAN, 390 eV in HSE06 and 390 eV in PBEsol. Each relaxed cell was searched for lower electronic states. A strained one starts from the unstrained structure and magnetic order, so another form may come lower under strain. Dipoles come from the stress less the perfect supercell's, averaged over the defect's own symmetry. Charged formation energies have Kumagai and Oba's correction, with r²SCAN's static permittivity and its slope in the strain. Their dipoles take the band edge's own slope, in place of the program's estimated offset. A barrier is a plain difference of energies.", "known_error": "This kind missed its check against measurements. The main methods missed five measured migration volumes, all small, by 93% of their mean size on average. Only one was in a host with a gap, germanium, where r²SCAN has the right sign but over twice the size. No saddle's anisotropy was checked. A migration volume can depend on the supercell's size, mostly in oxides and Ge. In r²SCAN a larger supercell changed 13 of 77 migration volumes by over 10% and 0.5 Å³, with a median of 19% among those. Ten of them were among the 32 in oxides, and two among the five in Ge.", "definitions": "Strain and stress are positive in tension. The conventional cell's a lies along x and its b in the plane of x and y, and tensors are listed as xx, yy, zz, yz, xz and xy. The elastic dipole is minus the formation energy's slope in the strain, with the atoms' chemical potentials fixed. The relaxation volume is that energy's slope in the pressure, where 1 Å³ is 6.24 meV/GPa. It's the crystal's change of volume at a fixed number of sites. An atom's listed neighbours are only its nearest, and may leave out bonds that are over about a tenth longer. A charged defect's values depend on where its electrons go, and have the Fermi level tied to the valence band's top unless they name the conduction band. Where a strain splits either edge, dipoles and slopes take its mean. The barrier is the saddle's energy over the lowest form's, which needn't lie beside it, and leaves out the defect's formation. The migration dipole is the saddle's less the mean over the lowest form's orientations, and a positive migration volume means that pressure raises the barrier. Under biaxial strain the crystal is a film on the named plane with a free face, and under uniaxial stress a bar along the named direction with free sides, both by linear elasticity. Slopes are for the printed orientation under each equivalent plane or direction. The series takes at each sign the one that lowers the energy most, as if the defect could turn, and does so for the form and the saddle separately, so it gives the easiest copy of this hop, which needn't be enough for long-range travel. The barrier's slopes hold only while a strain splits the lowest form's orientations by less than kT.", "notes": ["This charge needn't be the stable one at a given Fermi level."], "host_crystal": {"space_group": "F-43m", "a_b_c_Å": {"r²SCAN": [5.907, 5.907, 5.907], "HSE06": [5.902, 5.902, 5.902], "PBEsol": [5.878, 5.878, 5.878]}, "volume_per_atom_Å3": {"r²SCAN": 25.76, "HSE06": 25.7, "PBEsol": 25.39}, "bulk_modulus_GPa": {"r²SCAN": 68, "HSE06": 69, "PBEsol": 67}, "elastic_constants_in_r²SCAN_GPa": {"C11": 98, "C12": 53, "C44": 46}, "band_gap_eV": {"r²SCAN": 1.03, "HSE06": 1.36, "PBEsol": 0.57}, "gap_under_pressure_meV_per_GPa": {"r²SCAN": 85.5, "HSE06": 88.5, "PBEsol": 80.2}}, "lowest_form": {"charge": 1, "net_spin_μB": 0, "structure_in_r²SCAN": {"point_group_within_0.04_Å": "-43m", "in_words": "One Ga lies between the sites, with 4 P at 2.57 Å.", "nearest_atoms_Å": ["Ga 0.00 0.00 0.00", "P 1.48 1.48 1.48", "P 1.48 -1.48 -1.48", "P -1.48 1.48 -1.48", "P -1.48 -1.48 1.48"]}, "Bader_charges_and_volumes_in_r²SCAN": "Ga +0.44 e and 16.6 Å³; the perfect host's In +0.98 e and 21.6 Å³; the perfect host's P -0.98 e and 30.0 Å³", "elastic_dipole_eV": {"r²SCAN": [9.2, 9.2, 9.2, 0.0, 0.0, 0.0], "HSE06": [9.4, 9.4, 9.4, 0.0, 0.0, 0.0], "PBEsol": [8.9, 8.9, 8.9, 0.0, 0.0, 0.0]}, "relaxation_volume_Å3": {"r²SCAN": 21.6, "HSE06": 21.9, "PBEsol": 21.4}, "relaxation_volume_with_the_Fermi_level_at_the_conduction_band_Å3": {"r²SCAN": 35.3, "HSE06": 36.0, "PBEsol": 34.2}}, "saddle": {"charge": 1, "net_spin_μB": 0, "structure_in_r²SCAN": {"point_group_within_0.04_Å": "3m", "in_words": "One Ga lies between the sites, with 3 P at 2.55 Å and 3 In at 2.76 Å.", "nearest_atoms_Å": ["Ga 0.00 0.00 0.00", "P -0.85 -2.25 0.85", "P 2.25 0.85 0.85", "P -0.85 0.85 -2.25", "In 0.79 -0.79 2.52", "In -2.52 -0.79 -0.79", "In 0.79 2.52 -0.79"]}, "Bader_charges_and_volumes_in_r²SCAN": "Ga +0.35 e and 18.1 Å³", "elastic_dipole_eV": {"r²SCAN": [10.4, 10.4, 10.4, -3.3, 3.3, 3.3], "HSE06": [10.6, 10.6, 10.6, -3.5, 3.5, 3.5], "PBEsol": [9.8, 9.8, 9.8, -3.3, 3.3, 3.3]}, "relaxation_volume_Å3": {"r²SCAN": 24.3, "HSE06": 24.5, "PBEsol": 23.6}, "relaxation_volume_with_the_Fermi_level_at_the_conduction_band_Å3": {"r²SCAN": 38.0, "HSE06": 38.6, "PBEsol": 36.4}}, "hop": {"largest_moves_between_its_ends": "Ga by (-1.5, 1.5, 1.5) Å", "barrier_eV": {"r²SCAN": 1.1, "HSE06": 1.15, "PBEsol": 1.11}, "migration_dipole_eV": {"r²SCAN": [1.2, 1.2, 1.2, -3.3, 3.3, 3.3], "HSE06": [1.1, 1.1, 1.1, -3.5, 3.5, 3.5], "PBEsol": [0.9, 0.9, 0.9, -3.3, 3.3, 3.3]}, "migration_volume_Å3": {"r²SCAN": 2.7, "HSE06": 2.6, "PBEsol": 2.2}, "slopes_of_the_barrier": {"meV_per_%_of_biaxial_strain": {"(0 0 1), (0 1 0), (1 0 0)": {"r²SCAN": -10, "HSE06": -10, "PBEsol": -8}}, "meV_per_%_of_strain_under_uniaxial_stress": {"[1 1 0], [0 1 -1], [1 0 1]": {"r²SCAN": -39, "HSE06": -40, "PBEsol": -37}, "[1 -1 0], [1 0 -1], [0 1 1]": {"r²SCAN": 28, "HSE06": 30, "PBEsol": 29}}}, "classical_rates_with_an_assumed_prefactor_of_1e13_per_s": {"at_400_°C": {"log10_of_hops_per_s": {"r²SCAN": 4.8, "HSE06": 4.4, "PBEsol": 4.7}, "factor_at_1_GPa_of_pressure": {"r²SCAN": 0.75, "HSE06": 0.76, "PBEsol": 0.79}, "range_of_the_methods_in_decades": 0.4}}}, "agreement_of_the_methods": "Each of the defect's volumes and slopes has 3 methods. Of the 8 that aren't close to zero, they agree on every sign, and their range is a median 6% of the largest size. With r²SCAN in VASP at 600 eV, on the same lattice, elastic constants and k-points, the migration volume is 2.9 Å³ against 2.7, which differs by 1% of the host's volume per atom. Its dipole's components change by up to 0.1 eV and its principal values by 0.1, of at most 5.5.", "series_in_r²SCAN": {"hydrostatic_pressure": {"volume_change_%": [-1.5, 0.0, 1.5], "pressure_GPa": [1.06, 0.0, -0.99], "lowest_form": {"mean_distance_from_Ga_to_its_4_nearest_P_Å": [2.559, 2.569, 2.578]}, "saddle": {"mean_distance_from_Ga_to_its_3_nearest_P_Å": [2.537, 2.547, 2.557]}, "barrier_eV": [1.116, 1.099, 1.081]}, "biaxial_strain_on_(0 0 1)_unless_another_is_named": {"strain_%": [-2.0, -1.0, 0.0, 1.0, 2.0], "stress_GPa": [-1.98, -0.96, 0.0, 0.9, 1.75], "volume_change_per_unit_strain": 0.91, "lowest_form": {"mean_distance_from_Ga_to_its_4_nearest_P_Å": [2.557, 2.563, 2.569, 2.575, 2.58]}, "saddle": {"mean_distance_from_Ga_to_its_3_nearest_P_Å": [2.536, 2.541, 2.547, 2.554, 2.563]}, "barrier_eV": [1.11, 1.107, 1.099, 1.086, 1.069]}, "uniaxial_stress_along_[1 1 0]_unless_another_is_named": {"strain_%": [-1.0, 0.0, 1.0], "stress_GPa": [-0.94, 0.0, 0.91], "volume_change_per_unit_strain": 0.45, "lowest_form": {"mean_distance_from_Ga_to_its_4_nearest_P_Å": [2.566, 2.569, 2.572]}, "saddle": {"direction": ["[1 -1 0]", null, "[1 1 0]"], "mean_distance_from_Ga_to_its_3_nearest_P_Å": [2.546, 2.547, 2.553]}, "barrier_eV": [1.071, 1.099, 1.059]}}, "run_times": ["r²SCAN relaxation and search for lower states of the perfect supercell, in our DFT code (256 atoms): 167 s on 32 vCPUs (AMD EPYC).", "r²SCAN relaxation and search for lower states, in our DFT code (257 atoms): 716 s on 32 vCPUs (Intel Xeon).", "r²SCAN relaxations and searches for lower states under strain of the perfect supercell, in our DFT code, 4 runs (256 atoms): 262 to 510 s each on 32 vCPUs (AMD EPYC).", "r²SCAN relaxations and searches for lower states under strain, in our DFT code (257 atoms): 1,683 s on 32 vCPUs (Intel Xeon).", "r²SCAN saddle search and search for lower states, in our DFT code (257 atoms): 921 s on 32 vCPUs (Intel Xeon).", "r²SCAN saddle searches and searches for lower states under strain, in our DFT code (257 atoms): 5,647 s on 32 vCPUs (Intel Xeon).", "HSE06 relaxation and search for lower states of the perfect supercell, in our DFT code (256 atoms): 72 s on one H200.", "HSE06 relaxation and search for lower states, in our DFT code (257 atoms): 79 s on one H100.", "HSE06 saddle search and search for lower states, in our DFT code (257 atoms): 92 s on one H100.", "PBEsol relaxation and search for lower states of the perfect supercell, in our DFT code (256 atoms): 129 s on 32 vCPUs (AMD EPYC).", "PBEsol relaxation and search for lower states, in our DFT code (257 atoms): 303 s on 32 vCPUs (Intel Xeon).", "PBEsol saddle search and search for lower states, in our DFT code (257 atoms): 715 s on 32 vCPUs (Intel Xeon)."]}